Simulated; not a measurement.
{"formula": "EuHgSnS4", "space_group": "Ama2", "property": "infrared spectrum", "method": {"name": "PBEsol+U (U = 8.8 eV on Eu), from the harmonic vibrations at Γ and the Born charges", "program": "dft", "known_error": "In our tests of r²SCAN on 200 measured infrared and Raman lines of 41 crystals, half of the frequencies were within 1.6% and nine in ten within 7%, soft ones worst, but no intensity was compared with a measurement; none of those tests was on a magnet or was in PBEsol+U."}, "notes": ["By symmetry, the optical modes are 8A2, seen in Raman spectra alone; and 11A1 + 8B1 + 12B2, seen in both Raman and infrared spectra.", "Only a few kinds of bond are examined in naming a mode's motion, so it may also stretch others.", "The magnetic order has less symmetry than the atoms, and the modes are averaged over its domains, so any splitting that it causes is left out.", "The lines are at their harmonic, transverse frequencies. Stability away from Γ wasn't calculated. Intensities are areas, averaged over directions and for a mole of the formula as it's written. A relative one has the largest as 100, and is null where symmetry forbids the line. Brackets give the direction of the field that is absorbed. Only the main shares of the kinetic energy are given.", "The remaining notes are on the crystal's structure and ground state.", "r²SCAN can make the volume of a compound of divalent Eu 5% too small.", "r²SCAN puts europium's filled 4f states too high, so the real gap may be much wider than r²SCAN's.", "The ground state's band edges weren't searched for again with spin–orbit coupling, so its gap with that may be too wide. The ground state's two gaps alone don't show whether spin–orbit coupling has inverted the bands.", "With spin–orbit coupling a gap in r²SCAN+rVV10 is usually too narrow, unless the bands are inverted, so it needn't be nearer the real one than the gap without.", "r²SCAN+rVV10 can choose the wrong magnetic order, or give one to a crystal that really has none."], "caution": "Some of these results are doubtful; see the notes after them.", "structure": {"cell": {"a": 10.251, "b": 10.302, "c": 6.617}, "sites": [["Eu", "4a", 0, 0, 0], ["Hg", "4b", 0.25, 0.176, 0.4616], ["Sn", "4b", 0.25, 0.2886, 0.9905], ["S", "4b", 0.25, 0.0832, 0.8024], ["S", "4b", 0.25, 0.4468, 0.7313], ["S", "8c", 0.0678, 0.2663, 0.2198]], "relaxed_in": "r²SCAN+rVV10", "starting_structure": "a calculated one from the Open Quantum Materials Database"}, "values": {"infrared_active_lines": 31, "strongest_line_cm-1": 150, "its_intensity_km_per_mol": 331, "total_intensity_km_per_mol": 2054, "highest_polar_longitudinal_frequency_cm-1": 381, "lines": [{"frequency_cm-1": 23, "symmetry": "B1 (∥ a)", "relative_intensity": 1, "raman_active": true, "kinetic_energy": "Hg 62%, Sn 18%"}, {"frequency_cm-1": 25, "symmetry": "A2", "relative_intensity": null, "raman_active": true, "kinetic_energy": "Hg 92%"}, {"frequency_cm-1": 31, "symmetry": "A1 (∥ c)", "relative_intensity": 0, "raman_active": true, "kinetic_energy": "Hg 84%"}, {"frequency_cm-1": 41, "symmetry": "B2 (∥ b)", "relative_intensity": 2, "raman_active": true, "kinetic_energy": "Hg 69%, Eu 22%"}, {"frequency_cm-1": 48, "symmetry": "B2 (∥ b)", "relative_intensity": 0, "raman_active": true, "kinetic_energy": "Hg 43%, Sn 31%, S 22%"}, {"frequency_cm-1": 50, "symmetry": "A2", "relative_intensity": null, "raman_active": true, "kinetic_energy": "Eu 94%"}, {"frequency_cm-1": 53, "symmetry": "B1 (∥ a)", "relative_intensity": 0, "raman_active": true, "kinetic_energy": "Eu 90%"}, {"frequency_cm-1": 64, "symmetry": "A1 (∥ c)", "relative_intensity": 5, "raman_active": true, "kinetic_energy": "Sn 50%, S 21%, Eu 20%"}, {"frequency_cm-1": 67, "symmetry": "A2", "relative_intensity": null, "raman_active": true, "kinetic_energy": "Sn 73%, S 24%"}, {"frequency_cm-1": 74, "symmetry": "A1 (∥ c)", "relative_intensity": 1, "raman_active": true, "kinetic_energy": "Eu 50%, Hg 25%, S 16%"}, {"frequency_cm-1": 80, "symmetry": "B2 (∥ b)", "relative_intensity": 21, "raman_active": true, "kinetic_energy": "Eu 48%, Sn 30%"}, {"frequency_cm-1": 86, "symmetry": "B1 (∥ a)", "relative_intensity": 2, "raman_active": true, "kinetic_energy": "Eu 54%, Sn 35%"}, {"frequency_cm-1": 101, "symmetry": "B2 (∥ b)", "relative_intensity": 0, "raman_active": true, "kinetic_energy": "Eu 80%"}, {"frequency_cm-1": 118, "symmetry": "A1 (∥ c)", "relative_intensity": 3, "raman_active": true, "kinetic_energy": "Sn 46%, Hg 33%, S 20%"}, {"frequency_cm-1": 122, "symmetry": "B2 (∥ b)", "relative_intensity": 3, "raman_active": true, "kinetic_energy": "Sn 36%, Hg 28%, S 18%"}, {"frequency_cm-1": 147, "symmetry": "B1 (∥ a)", "relative_intensity": 1, "raman_active": true, "kinetic_energy": "S 94%"}, {"frequency_cm-1": 148, "symmetry": "A2", "relative_intensity": null, "raman_active": true, "kinetic_energy": "S 96%"}, {"frequency_cm-1": 150, "symmetry": "B2 (∥ b)", "relative_intensity": 100, "raman_active": true, "kinetic_energy": "S 78%, Sn 18%"}, {"frequency_cm-1": 150, "symmetry": "A1 (∥ c)", "relative_intensity": 29, "raman_active": true, "kinetic_energy": "S 79%, Sn 19%"}, {"frequency_cm-1": 162, "symmetry": "B1 (∥ a)", "relative_intensity": 25, "raman_active": true, "kinetic_energy": "S 95%"}, {"frequency_cm-1": 169, "symmetry": "A2", "relative_intensity": null, "raman_active": true, "kinetic_energy": "S 96%"}, {"frequency_cm-1": 175, "symmetry": "B1 (∥ a)", "relative_intensity": 64, "raman_active": true, "kinetic_energy": "S 90%"}, {"frequency_cm-1": 176, "symmetry": "B2 (∥ b)", "relative_intensity": 7, "raman_active": true, "kinetic_energy": "S 94%"}, {"frequency_cm-1": 177, "symmetry": "A1 (∥ c)", "relative_intensity": 3, "raman_active": true, "kinetic_energy": "S 95%"}, {"frequency_cm-1": 183, "symmetry": "A2", "relative_intensity": null, "raman_active": true, "kinetic_energy": "S 96%", "motion": "stretches Hg–S"}, {"frequency_cm-1": 198, "symmetry": "A2", "relative_intensity": null, "raman_active": true, "kinetic_energy": "S 99%"}, {"frequency_cm-1": 201, "symmetry": "B1 (∥ a)", "relative_intensity": 18, "raman_active": true, "kinetic_energy": "S 90%"}, {"frequency_cm-1": 210, "symmetry": "A1 (∥ c)", "relative_intensity": 73, "raman_active": true, "kinetic_energy": "S 88%", "motion": "stretches Hg–S"}, {"frequency_cm-1": 216, "symmetry": "B2 (∥ b)", "relative_intensity": 4, "raman_active": true, "kinetic_energy": "S 90%", "motion": "stretches Hg–S"}, {"frequency_cm-1": 284, "symmetry": "A1 (∥ c)", "relative_intensity": 41, "raman_active": true, "kinetic_energy": "S 89%", "motion": "stretches Hg–S"}, {"frequency_cm-1": 286, "symmetry": "B2 (∥ b)", "relative_intensity": 30, "raman_active": true, "kinetic_energy": "S 89%", "motion": "stretches Hg–S"}, {"frequency_cm-1": 312, "symmetry": "B2 (∥ b)", "relative_intensity": 7, "raman_active": true, "kinetic_energy": "S 88%", "motion": "stretches Sn–S"}, {"frequency_cm-1": 312, "symmetry": "A1 (∥ c)", "relative_intensity": 51, "raman_active": true, "kinetic_energy": "S 88%", "motion": "stretches Sn–S"}, {"frequency_cm-1": 323, "symmetry": "A1 (∥ c)", "relative_intensity": 0, "raman_active": true, "kinetic_energy": "S 97%", "motion": "stretches Sn–S"}, {"frequency_cm-1": 326, "symmetry": "B2 (∥ b)", "relative_intensity": 14, "raman_active": true, "kinetic_energy": "S 96%", "motion": "stretches Sn–S"}, {"frequency_cm-1": 326, "symmetry": "B1 (∥ a)", "relative_intensity": 52, "raman_active": true, "kinetic_energy": "S 82%, Sn 18%", "motion": "stretches Sn–S"}, {"frequency_cm-1": 339, "symmetry": "A2", "relative_intensity": null, "raman_active": true, "kinetic_energy": "S 79%, Sn 21%", "motion": "stretches Sn–S"}, {"frequency_cm-1": 370, "symmetry": "B2 (∥ b)", "relative_intensity": 26, "raman_active": true, "kinetic_energy": "S 78%, Sn 21%", "motion": "stretches Sn–S"}, {"frequency_cm-1": 373, "symmetry": "A1 (∥ c)", "relative_intensity": 36, "raman_active": true, "kinetic_energy": "S 80%, Sn 20%", "motion": "stretches Sn–S"}]}, "ground_state": {"method": "r²SCAN+rVV10", "program": "dft", "energy_above_hull_meV_per_atom": 62, "magnetic_order": "antiferromagnetic"}, "notes_on_the_results": {"notes": ["In r²SCAN+rVV10 the gap is under 0.3 eV, so the crystal was relaxed again in PBEsol+U, with a U of 8.8 eV on Eu. These results are for that crystal, and the structure that is given is the one from which it began. The new cell is 0.2% larger, and its gap on the k-mesh is 1.59 eV.", "The Born charges, as means over directions and each element's atoms, are 2.66 for Eu, 2.37 for Hg, 3.17 for Sn and −2.05 for S. A line's dipole needn't follow from the mean Born charges, since their principal values run from 1.82 to 2.90 for Hg, from 2.52 to 3.84 for Sn and from −2.64 to −1.60 for S.", "Spin–orbit coupling more than halves the gap in r²SCAN+rVV10, so these values, which leave it out, may be far off."]}, "run_times": {"this_property": ["PBEsol+U single point (28 atoms, 16 k-points, spin-polarised): 45 s on 4 vCPUs (Intel Xeon).", "PBEsol+U single point (28 atoms, 54 k-points, spin-polarised): 19 s on 16 vCPUs (AMD EPYC).", "PBEsol+U relaxation (28 atoms, 16 k-points, spin-polarised, 6 steps): 23 s on 16 vCPUs (AMD EPYC).", "PBEsol+U single point with band energies, 2 runs (28 atoms, 54 k-points, spin-polarised): 68 s (bands at 35 k-points) and 75 s (bands at 58 k-points) on 16 vCPUs (AMD EPYC).", "PBEsol+U DFPT Γ-point phonons, permittivity and Born charges with their ground state (28 atoms, 24 k-points, further k-points of its own for the field's response, spin-polarised): 7.5 min on 16 vCPUs (AMD EPYC).", "Together these used 2.9 vCPU-hours."]}}